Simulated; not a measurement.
{"formula": "K2Al2Si3O10", "space_group": "Fdd2", "property": "large polarons", "method": {"name": "r²SCAN, by Fröhlich's model and Feynman's solution of it, from the band masses, the Born charges and the vibrations at Γ", "program": "dft", "known_error": "In our tests on six simple semiconductors and halides, the electrons' coupling lay within 20% of the value that follows from measurements in five (listed by Devreese, arXiv:cond-mat/0004497) and was half of it in CuCl (whose measured phonon we took from memory), and holes, edges of d or f bands and compounds of Pb, Bi or Po weren't tested."}, "notes": ["Masses are in electron masses, at the polar phonons' energy from each band edge, and α is the Fröhlich coupling. The model leaves out short-range forces, which can trap a carrier whatever its α.", "Here k is in the reciprocal vectors of the cell that is given.", "The remaining notes are on the crystal's structure and ground state.", "The gap in r²SCAN is typically 20 to 30% too narrow, by our tests."], "caution": "Some of these results are doubtful; see the notes after them.", "structure": {"cell": {"a": 16.891, "b": 18.171, "c": 6.496}, "sites": [["K", "16b", 0.0504, 0.1836, 0], ["Al", "16b", 0.035, 0.0977, 0.4847], ["Si", "8a", 0, 0, 0.8671], ["Si", "16b", 0.1063, 0.4716, 0.7427], ["O", "16b", 0.0422, 0.0637, 0.7353], ["O", "16b", 0.0524, 0.1936, 0.476], ["O", "16b", 0.0613, 0.4193, 0.9046], ["O", "16b", 0.0671, 0.4613, 0.5121], ["O", "16b", 0.1015, 0.057, 0.3095]], "relaxed_in": "r²SCAN", "starting_structure": "a calculated one from the Materials Project"}, "values": {"electron_frohlich_coupling": 5.4, "electron_polaron_binding_meV": 198, "electron_polaron_mass_m_e": 2.4, "hole_frohlich_coupling": 14.0, "hole_polaron_binding_meV": null, "hole_polaron_mass_m_e": null, "mean_longitudinal_polar_phonon_meV": 34}, "ground_state": {"method": "r²SCAN", "program": "dft", "energy_above_hull_meV_per_atom": 23, "magnetic_order": "none"}, "notes_on_the_results": {"notes": ["ε∞ is 2.29 and ε₀ is 9.45, and 1/ε∞ − 1/ε₀, as a mean over directions, is 0.328. The longitudinal polar modes that screen most lie between 7 and 139 meV. One mean stands for them only roughly.", "Electrons, at Γ: the conductivity mass is 0.50, and α uses ⟨√m⟩² = 0.50. Summed over the polar modes, α is 5.40, and with a mean phonon of 34 meV the length √(ħ/2mω) is 15.1 Å. The polaron is bound by 198 meV, and its mass is 2.4.", "Holes, at Γ: the conductivity mass is 3.0, and α uses ⟨√m⟩² = 3.3. Summed over the polar modes, α is 13.98, and with a mean phonon of 34 meV the length √(ħ/2mω) is 5.9 Å. The polaron is bound by 792 meV, and its mass is 2800. With the band's anisotropy, the coupling is taken to add to the polaron's mass as α = 15.55 would in a round band. By direction and band, the masses run from about 1.7 to 5.5 or more, so one mass stands for them only roughly. The polaron's binding and mass count as no value, since so strongly coupled a carrier may well trap itself and hop, which a large polaron's model doesn't describe. Another valley at the zone-boundary point k = (0.5, 0.5, 0.5), 0.13 eV further from the gap, is left out."]}, "run_times": {"this_property": ["r²SCAN DFPT Γ-point phonons, permittivity and Born charges with their ground state (34 atoms, 24 k-points, further k-points of its own for the field's response): 94 s on 16 vCPUs (AMD EPYC).", "r²SCAN single point with band energies, 4 runs (34 atoms, 24 k-points): from 12 s (bands at 29 k-points) to 36 s (bands at 56 k-points) on 16 vCPUs, summing to 79 s.", "Together these used 46 vCPU-minutes."]}}